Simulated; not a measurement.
{"formula": "Cr2MnC2", "space_group": "Cmcm", "property": "magnetic moments under pressure", "method": {"name": "r²SCAN, from cells of slightly less and more volume with the shape and atoms relaxed, at 0 K", "program": "dft", "known_error": "In our tests of r²SCAN on three strongly magnetic metals, the net moment's fall with pressure was within 12% of the measured one in two of them, but three times too small in YFe₂, and in 29 crystals whose d ln m/d ln V was 1 or more, another meta-GGA found no magnetic order in half, and typically differed by a factor of two in the rest."}, "notes": ["The remaining notes are on the crystal's structure and ground state.", "r²SCAN puts the magnetic metals Cr, Fe and Co too low in energy beside many of their compounds, so one that has been made can seem unstable, most of all where that element is among its competing phases.", "r²SCAN can give a metal moments that are too large, or that the real one lacks, and can choose the wrong order."], "values": {"log_moment_slope_with_log_volume": 2.77, "hydrostatic_bulk_modulus_GPa": 219}, "structure": {"cell": {"a": 2.821, "b": 9.155, "c": 7.039}, "sites": [["Cr", "8f", 0, 0.3599, 0.0718], ["Mn", "4c", 0, 0.1017, 0.25], ["C", "4a", 0, 0, 0], ["C", "4c", 0, 0.7456, 0.25]], "relaxed_in": "r²SCAN", "starting_structure": "a calculated one from the Alexandria database"}, "ground_state": {"method": "r²SCAN", "program": "dft", "energy_above_hull_meV_per_atom": 68, "magnetic_order": "antiferromagnetic"}, "notes_on_the_results": {"notes": ["With 2% less and more volume (steps of 0.02 in ln V), and the shape and atoms relaxed, in the same magnetic order, the pressure changes by +4.61 and −4.16 GPa, which is a bulk modulus of 219 GPa. Each 1% of volume changes a by 0.27%, b by 0.30% and c by 0.42%.", "The integral of the spin density's size, which is 1.01 μB per atom, changes by −5.63% when squeezed and by +5.44% when stretched, so d ln m/d ln V is 2.77."]}, "run_times": {"this_property": ["r²SCAN relaxation in a fixed cell, 6 runs (20 atoms, 480 k-points, spin-polarised): from 26 s (4 steps) to 1.8 min (3 steps) on 16 vCPUs, summing to 5.6 min."]}}